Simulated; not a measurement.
{"formula": "LaMgPd2In4", "space_group": "Amm2", "property": "plasma frequency and Fermi velocity", "method": {"name": "r²SCAN", "program": "The DFT code and BoltzTraP2 26.3.1", "known_error": "In our tests on 28 metals, its plasma frequencies missed the measured ones by 13% in the median and were mostly too high, most of all in the magnets Fe and FeSn, at 1.7 and 2.6 times the measured."}, "notes": ["BoltzTraP2 interpolated the bands from 1400 irreducible k-points. The sums over the Fermi surface are at 300 K, without spin–orbit coupling. The plasma frequency is Drude's, unscreened. All electrons are taken to have one mean free path λ, which isn't calculated. Correlations that make electrons heavier are left out."], "values": {"plasma_frequency_eV": 3.71, "rms_fermi_velocity_1e5_m_per_s": 5.57, "resistivity_times_mean_free_path_1e-16_ohm_m2": 21.9, "lowest_plasma_frequency_eV": 3.47, "highest_plasma_frequency_eV": 3.99, "resistivity_times_mean_free_path_along_best_axis_1e-16_ohm_m2": 20.7, "resistivity_times_mean_free_path_along_worst_axis_1e-16_ohm_m2": 23.9}, "structure": {"cell": {"a": 7.786, "b": 4.51, "c": 10.208}, "sites": [["La", "2a", 0, 0, 0], ["Mg", "2b", 0.5, 0, 0.1332], ["Pd", "2a", 0, 0, 0.2809], ["Pd", "2b", 0.5, 0, 0.862], ["In", "4c", 0.213, 0, 0.7078], ["In", "4c", 0.3086, 0, 0.4211]], "relaxed_in": "r²SCAN", "starting_structure": "a calculated one from the Open Quantum Materials Database"}, "ground_state": {"method": "r²SCAN", "program": "dft", "energy_above_hull_meV_per_atom": 42, "magnetic_order": "none"}, "notes_on_the_results": {"notes": ["The plasma frequency is 3.99 eV along b, 3.65 along c and 3.47 along a, with a root mean square of 3.71. On their own k-mesh, these sums have 0.38 states per eV and atom at the Fermi level.", "The resistivity times λ is 20.7 × 10⁻¹⁶ Ω m² along b, 21.4 along c and 23.9 along a, with a harmonic mean of 21.9."]}, "run_times": {"this_property": ["r²SCAN single point with band energies (8 atoms, 240 k-points, bands at 90 k-points): 32 s on 4 vCPUs (AMD EPYC).", "r²SCAN single point with band energies, 6 runs (8 atoms, 240 k-points): from 17 s (bands at 228 k-points) to 46 s (bands at 1,400 k-points) on 16 vCPUs (AMD EPYC), summing to 2.6 min.", "BoltzTraP2, band interpolation and Boltzmann transport, 4 runs (8 atoms, 5 bands): from 4 s (90 irreducible k-points) to 13 s (1,400 irreducible k-points) on 4 vCPUs (AMD EPYC), summing to 27 s.", "Together these used 45 vCPU-minutes."]}}